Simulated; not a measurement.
{"formula": "SrMg3SiN4", "space_group": "I4_1/a", "property": "the gap and the moments in a hybrid functional", "method": {"name": "a hybrid functional, starting from the crystal as relaxed in r²SCAN", "program": "dft", "settings": {"hybrid": "r2SCANh"}, "run_in": "r²SCANh", "as_run": ["The DFT code calculated the crystal as relaxed in r²SCAN, with no atom moved, in r²SCANh, which has 10% exact exchange at every range, with the rest of exchange and correlation from r²SCAN."], "in_general": "Bands and any moments are made self-consistent in the hybrid from the ground state's magnetic order, with atoms held and without spin–orbit coupling. The less a crystal screens, the more exact exchange it needs. In our tests against 125 nonmagnetic solids' measured gaps, HSE06 was mostly nearer where PBE0 gave under 5 eV, which averaged 0.5 too wide. PBE0 was nearer above. Beyond 6.5 eV both fell short. The DFT code gives the levels and the moments, and our own scripts find the band edges among them."}, "notes": ["The DFT code calculated the crystal as relaxed in r²SCAN, with no atom moved, in r²SCANh, which has 10% exact exchange at every range, with the rest of exchange and correlation from r²SCAN."], "structure": {"origin_choice": 2, "cell": {"a": 11.519, "c": 13.543}, "sites": [["Sr", "16f", 0.2393, 0.0113, 0.3248], ["Mg", "16f", 0.0032, 0.3898, 0.8204], ["Mg", "16f", 0.0213, 0.4104, 0.5604], ["Mg", "16f", 0.0264, 0.4044, 0.0621], ["Si", "16f", 0.0358, 0.427, 0.3064], ["N", "16f", 0.0436, 0.096, 0.4171], ["N", "16f", 0.0531, 0.0767, 0.2001], ["N", "16f", 0.0804, 0.0749, 0.6856], ["N", "16f", 0.0934, 0.086, 0.9485]], "relaxed_in": "r²SCAN", "starting_structure": "a measured one from the Crystallography Open Database"}, "values": {"band_gap_by_r²SCANh_in_eV": 3.82}, "notes_on_the_results": {"notes": ["Band gap (r²SCANh): 3.82 eV, indirect, from a point near k = (0, 0, 0.83) to Γ. The least direct gap is 4.17 eV, at a point near k = (0, 0, 0.17). r²SCAN's own gap is 3.16 eV, and its least direct gap is 3.49 eV. Here k is in the reciprocal axes of the conventional cell."]}, "run_times": {"this_calculation": ["r²SCANh single point with band energies (72 atoms, 2×2×2 k-mesh, bands at 3 k-points): 41 s on 32 vCPUs (AMD EPYC)."]}}